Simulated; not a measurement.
{"formula": "HfZr2TiCu2", "space_group": "P4mm", "property": "plasma frequency and Fermi velocity", "method": {"name": "r²SCAN", "program": "The DFT code and BoltzTraP2 26.3.1", "known_error": "In our tests on 28 metals, its plasma frequencies missed the measured ones by 13% in the median and were mostly too high, most of all in the magnets Fe and FeSn, at 1.7 and 2.6 times the measured."}, "notes": ["BoltzTraP2 interpolated the bands from 1144 irreducible k-points. The sums over the Fermi surface are at 300 K, without spin–orbit coupling. The plasma frequency is Drude's, unscreened. All electrons are taken to have one mean free path λ, which isn't calculated. Correlations that make electrons heavier are left out."], "structure": {"cell": {"a": 3.134, "c": 11.024}, "sites": [["Hf", "1a", 0, 0, 0], ["Zr", "1a", 0, 0, 0.3203], ["Zr", "1b", 0.5, 0.5, 0.5231], ["Ti", "1b", 0.5, 0.5, 0.8257], ["Cu", "1a", 0, 0, 0.6952], ["Cu", "1b", 0.5, 0.5, 0.154]], "relaxed_in": "r²SCAN", "starting_structure": "a calculated one, made by putting other elements into a structure from the Materials Project or the Crystallography Open Database and relaxing it with the learned potential PET-OMat"}, "values": {"plasma_frequency_eV": 3.25, "rms_fermi_velocity_1e5_m_per_s": 3.6, "resistivity_times_mean_free_path_1e-16_ohm_m2": 18.2, "lowest_plasma_frequency_eV": 2.63, "highest_plasma_frequency_eV": 3.53, "resistivity_times_mean_free_path_along_best_axis_1e-16_ohm_m2": 15.3, "resistivity_times_mean_free_path_along_worst_axis_1e-16_ohm_m2": 29.4}, "ground_state": {"method": "r²SCAN", "program": "dft", "energy_above_hull_meV_per_atom": 13, "magnetic_order": "none"}, "notes_on_the_results": {"notes": ["The plasma frequency is 3.53 eV in the ab plane and 2.63 along c, with a root mean square of 3.25. On their own k-mesh, these sums have 0.56 states per eV and atom at the Fermi level.", "The resistivity times λ is 15.3 × 10⁻¹⁶ Ω m² in the ab plane and 29.4 along c, with a harmonic mean of 18.2."]}, "run_times": {"this_property": ["r²SCAN single point with band energies, 5 runs (6 atoms, 392 k-points): from 21 s (bands at 84 k-points) to 46 s (bands at 320 k-points) on 4 vCPUs (AMD EPYC), summing to 3.1 min.", "r²SCAN single point with band energies, 2 runs (6 atoms, 392 k-points): 16 s (bands at 462 k-points) and 24 s (bands at 1,144 k-points) on 16 vCPUs (AMD EPYC).", "BoltzTraP2, band interpolation and Boltzmann transport, 4 runs (6 atoms, 6 bands): from 3 s (84 irreducible k-points) to 11 s (1,144 irreducible k-points) on 4 vCPUs (AMD EPYC), summing to 21 s.", "Together these used 24 vCPU-minutes."]}}